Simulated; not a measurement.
{"property": "binding of a point defect to a dislocation", "host": "GaP", "host_structure": "zinc-blende", "dislocation": "30° Shockley partial", "burgers_vector": "1/6⟨112⟩, 2.23 Å long", "line": "⟨110⟩", "glide_plane": "{111}", "core": "Ga core", "form": "glide set, with its core atoms paired along the line", "defect": "interstitial Li", "series": ["Interstitials at the 30° Shockley partial (Ga core) in GaP, by defect", "Interstitial Li at the dislocations of GaP, by dislocation"], "definition": "The defect's energy in the perfect crystal less that at its best place found at the core, each over the same cell without it, so that a positive value means attraction. The defect is defined by the atoms added and removed, and may take any shape. The main value has the Fermi level at the middle of each method's own gap, and on each side the charge that HSE06 makes stable there, among those found. The cores' own bands keep their filling.", "cell": "A periodic cell of 576 atoms, 15.4 Å long along the line, has two straight dislocations of opposite sign, joined by a ribbon of intrinsic stacking fault. Each lies 19 Å from the nearest other, and the cell was strained to cancel its mean stress, except along the line. The two cores are chemically unlike, and can carry opposite charges, which shifts each one's electrostatic potential. One dislocation takes the defect.", "method": "Plane-wave PAW DFT in our DFT code, at 0 K, with no vibrations or spin–orbit coupling. Every run has a cutoff of 330 eV (the middle of its fade, and below the program's default for many elements) and Gaussian smearing of 0.01 eV. r²SCAN relaxed the structures, at its own lattice. The values in HSE06 and a dielectric-dependent r²SCAN hybrid (10.7% exact exchange, which is 1/ε∞ in r²SCAN) are single points on those. Each supercell's energy follows our DFT code's search for lower electronic states, magnetic ones included. The reference is a perfect supercell of 576 atoms with the same length along the line. Forces are under 0.02 eV/Å, at the k-point (¼, ¼, ¼). Charged cells have Kumagai and Oba's correction, with r²SCAN's static permittivity (a mean of 11.4), and the two cells are aligned by the potential at the atoms farthest from the cores. A charge counts only where our own test finds its carriers bound to the defect, and not spread through the cell or along a core. A carrier that only a hybrid's own relaxation would trap is missed.", "search": "At the core the learned potential PET-MAD made 96 relaxations, from unlike hollows and other places and from random leaps. At each charge of the main search another learned potential relaxed 76 starts. In 104 more in all, the interstitial had changed places with a near atom. DFT relaxed 19 structures: the lowest of those, and at other charges its own lowest and some with a bond opened. The perfect crystal was searched likewise, with 9 in DFT.", "known_errors": "This kind of calculation missed its small check against measurements. In Si, r²SCAN binds neutral O 44% and neutral B 90% more strongly than measured, and neutral Au 53% more weakly, though measurements average over sites. A weaker check of sites, mostly against images of nitride alloys, passed with 9 of 10: in eight cases in GaN, AlN and diamond (four from one experiment) r²SCAN puts the solute on the observed side of the core, as its size alone would, and in GaN it picks the dislocation that gathers more Al, but not the one that gathers more Mg. Binding energies in other hosts, and the charge levels, are unchecked. In 15 repeats, a cell with 1.8 times the atoms changed r²SCAN's binding by 0.025 eV (3%) on average, and by up to 0.08 eV (20%) for a charged dopant in GaAs. In 5, a longer line changed it by 0.016 eV (1%) on average. In 29 random cases, two searches from different seeds, one twice as wide and neither with exchanges of atoms, gave main values within 0.05 eV in 25. For a vacancy and an interstitial in SiC they differed by 0.6 and 0.7 eV (19 and 66%). In 6 cases the energy at some charge differed by over 0.1 eV, so the other charges and the levels are less sure. On 67 bindings in 14 semiconductors, r²SCAN in VASP differed by 0.024 eV (2%) on average, and at most by 0.18 eV (43%), for Cu in InP. That leaves out five in which VASP ended in another spin state, and those in which it gave no value. In 58 tests of r²SCAN, PBEsol and RPBE on small cells, these settings gave forces within 0.5% of those at 600 eV with the default cores.", "doubts": ["A charged defect's binding here includes the electrostatic potential of a charged line, which depends on the distance to the other core, and in a real crystal on its screening."], "charge": {"at_the_core": 1, "in_the_perfect_crystal": 1}, "binding_energy_eV": {"r²SCAN": 0.78, "HSE06": 0.76, "dielectric-dependent r²SCAN hybrid": 0.78}, "agreement": "All find attraction. They span 0.02 eV, or 3% of their mean size.", "by_charge": {"+3": {"r²SCAN at the core": "4 P + 5 Ga at 2.49–3.07 Å, 0.0 μB, but not stable while the clean core is neutral, so the core itself may hold these carriers", "r²SCAN in the perfect crystal": "leaves holes in a band"}, "+2": {"r²SCAN at the core": "4 P + 4 Ga at 2.56–3.08 Å, 1.0 μB, but not stable while the clean core is neutral, so the core itself may hold these carriers", "r²SCAN in the perfect crystal": "not calculated"}, "+1": {"r²SCAN at the core": "6 P + 5 Ga at 2.70–3.33 Å, 0.0 μB", "r²SCAN in the perfect crystal": "4 P + 6 Ga at 2.39–2.79 Å, 0.0 μB", "binding_eV": {"r²SCAN": 0.78, "HSE06": 0.76}}, "0": {"r²SCAN at the core": "changes the other dislocation's bonds, probably by passing carriers to it", "r²SCAN in the perfect crystal": "leaves electrons in a band"}, "−1": {"r²SCAN at the core": "changes the other dislocation's bonds, probably by passing carriers to it", "r²SCAN in the perfect crystal": "3 P + 4 Ga at 2.35–2.76 Å, 0.0 μB, and metastable, as freeing carriers to a band gains 0.60 eV"}}, "charge_levels": {"about": "Transitions between the charges that count, in eV above the perfect crystal's valence edge, so with no shallow, hydrogen-like ones. HSE06 has only the charges that r²SCAN makes stable in or near its gap, at the core or in the crystal. The core's are given only within the window in which the clean core stays neutral, as judged by the clean array's bands and by opening a bond to trap two carriers.", "r²SCAN": {"crystal's_gap": 1.85, "in_the_perfect_crystal": "none found", "window": [0.42, 1.47], "at_the_core": "none found", "binding_eV_with_the_Fermi_level_at_the_window's_ends": [0.78, 0.78]}, "HSE06": {"crystal's_gap": 2.23, "in_the_perfect_crystal": "none found", "window": [0.71, 1.96], "at_the_core": "none found", "binding_eV_with_the_Fermi_level_at_the_window's_ends": [0.76, 0.76]}}, "by_place": {"about": "r²SCAN's binding at each unlike place that it relaxed, with the charge +1 there and in the perfect crystal.", "columns": ["x from the core's middle (Å)", "y", "the clean site's volume (% over the crystal's)", "nearest atoms", "binding (eV)"], "rows": [[0.1, 1.0, 3.1, "6 P + 5 Ga at 2.70–3.33 Å", 0.78], [-0.1, -0.4, 4.5, "4 P + 5 Ga at 2.52–3.12 Å", 0.69]]}, "structures_in_r²SCAN": {"about": "Of the main states. Atoms are given in Å from the guest, with z along the line, and at the core y normal to {111}. The crystal's nearest neighbours are 2.36 Å apart. An interstitial's clean site is the six nearest atoms of the clean cell. A Löwdin charge depends on its basis, and suits only a comparison of the two places.", "clean_core": {"period_ang": 7.71, "in_7.71_ang_of_line": {"rings_of_3_4_5_or_7_atoms": {"5": 3}, "atoms_without_their_four_usual_neighbours": {"Ga bonded to 1 Ga and 3 P": 2}}, "shortest_and_longest_bonds_ang": {"Ga–P": [2.32, 2.46], "Ga–Ga": [2.48, 2.48]}, "least_and_greatest_bond_angle_deg": [88, 128]}, "at_the_core": {"ang_from_the_core's_middle": 1.0, "side": "the extra half-plane's (compressed)", "clean_site's_Voronoi_volume_percent_over_the_crystal's": 3.1, "electron's_potential_energy_at_the_clean_site_over_the_far_atoms'_eV": 0.46, "nearest_atoms": "6 P + 5 Ga at 2.70–3.33 Å", "host_atoms_that_moved_over_0.3_bonds": 0, "Lowdin_charge_e": 0.78, "moment_added_to_the_cell_muB": 0.0, "charge_correction_eV": 0.07, "atoms": ["Li 0.00 0.00 0.00", "P 1.85 -1.19 1.58", "P -1.91 -1.17 -1.58", "Ga 0.02 -0.21 -2.74", "Ga -0.07 -0.21 2.75", "P 0.00 2.03 -1.90", "P -0.05 2.04 1.97", "Ga -1.14 2.81 0.05", "Ga 3.11 -0.41 -0.30", "Ga -3.16 -0.41 0.30", "P 2.06 -1.25 -2.26", "P -2.11 -1.23 2.26", "P 3.25 1.95 -0.15", "P -3.30 1.94 0.21", "Ga 2.17 2.78 1.81", "Ga 2.20 2.78 -2.06", "Ga 1.69 -3.55 1.19", "Ga -1.76 -3.53 -1.24"]}, "in_the_perfect_crystal": {"nearest_atoms": "4 P + 6 Ga at 2.39–2.79 Å", "host_atoms_that_moved_over_0.3_bonds": 0, "Lowdin_charge_e": 0.77, "moment_added_to_the_cell_muB": 0.0, "charge_correction_eV": 0.07, "atoms": ["Li 0.00 0.00 0.00", "P -1.13 0.80 -1.95", "P 0.00 -2.40 0.00", "P 2.26 0.80 0.00", "P -1.13 0.80 1.96", "Ga -1.14 -1.61 -1.97", "Ga 1.14 1.61 -1.97", "Ga 2.28 -1.61 0.00", "Ga -1.14 -1.61 1.97", "Ga 1.14 1.61 1.97", "Ga -2.28 1.61 0.00"]}}, "run_times": ["r²SCAN relaxation of the host alone in the dipole's cell, with a search for lower electronic states, in our DFT code (576 atoms): 46 s on one H200.", "a search of a defect's sites and shapes, with the learned potential PET-MAD, 2 runs (576 atoms): 285 to 469 s each on 16 vCPUs (AMD EPYC).", "r²SCAN relaxation of the defect in the dipole's cell, with a search for lower electronic states, in our DFT code, 19 runs (577 atoms): 42 to 247 s each on one H100.", "relaxations with a learned potential, and not DFT, 12 runs (577 atoms): 4 to 18 s each on one shared H100.", "r²SCAN relaxation of the host after the guest has left, in the dipole's cell, with a search for lower electronic states, in our DFT code (576 atoms): 58 s on one H100.", "HSE06 single point of the defect in the dipole's cell, with a search for lower electronic states, in our DFT code, 2 runs (577 atoms): 88 to 89 s each on one H100.", "HSE06 single point of the host alone in the dipole's cell, with a search for lower electronic states, in our DFT code (576 atoms): 86 s on one H100.", "r²SCAN relaxation of carriers that the clean core traps, in the dipole's cell, with a search for lower electronic states, in our DFT code, 2 runs (576 atoms): 43 to 76 s each on one H100.", "HSE06 single point of carriers that the clean core traps, in the dipole's cell, with a search for lower electronic states, in our DFT code (576 atoms): 87 s on one H100.", "dielectric-dependent r²SCAN hybrid single point of the defect in the dipole's cell, with a search for lower electronic states, in our DFT code (577 atoms): 118 s on one H100.", "dielectric-dependent r²SCAN hybrid single point of the host alone in the dipole's cell, with a search for lower electronic states, in our DFT code (576 atoms): 116 s on one H200.", "r²SCAN relaxation of the host alone in the perfect supercell, with a search for lower electronic states, in our DFT code (576 atoms): 35 s on one H200.", "r²SCAN relaxation of the defect in the perfect supercell, with a search for lower electronic states, in our DFT code, 9 runs (577 atoms): 43 to 89 s each on one H100.", "HSE06 single point of the defect in the perfect supercell, with a search for lower electronic states, in our DFT code, 2 runs (577 atoms): 93 to 94 s each on one H100.", "HSE06 single point of the host alone in the perfect supercell, with a search for lower electronic states, in our DFT code (576 atoms): 79 s on one H200.", "dielectric-dependent r²SCAN hybrid single point of the defect in the perfect supercell, with a search for lower electronic states, in our DFT code (577 atoms): 127 s on one H100.", "dielectric-dependent r²SCAN hybrid single point of the host alone in the perfect supercell, with a search for lower electronic states, in our DFT code (576 atoms): 112 s on one H200."]}